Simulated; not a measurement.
{"formula": "CuPd2Se2", "space_group": "Ibam", "property": "band gap", "method": {"name": "HSE06, without phonons or spin–orbit coupling", "program": "dft", "known_error": "In our tests HSE06 closed several narrow gaps, of up to 0.3 eV, and an optical one of 0.75 eV. A zero can also be false where the real crystal has a lower symmetry."}, "notes": ["The calculation keeps the crystal's symmetry, so it could miss a gap that needs orbitals or charges to order, or atoms to pair."], "values": {"band_gap_eV": 0.0}, "structure": {"cell": {"a": 6.232, "b": 10.969, "c": 4.904}, "sites": [["Cu", "4a", 0, 0, 0.25], ["Pd", "8j", 0.1298, 0.388, 0], ["Se", "8j", 0.2312, 0.147, 0]], "relaxed_in": "r²SCAN", "starting_structure": "a calculated one from the Alexandria database"}, "ground_state": {"method": "r²SCAN", "program": "dft", "energy_above_hull_meV_per_atom": 120, "band_gap_eV": 0.0, "magnetic_order": "none"}, "run_times": {"this_property": ["HSE06 single point with band energies (10 atoms, 135 k-points, bands at 12 k-points): 65 s on 16 vCPUs (Intel Xeon).", "HSE06 single point (10 atoms, 135 k-points): 24 s on 16 vCPUs (AMD EPYC).", "Together these used 24 vCPU-minutes."]}}